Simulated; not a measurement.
{"series": "Ions by the loss of OEt from Zr(OEt)ₙ, in the gas", "what_changes": "the number of OEt ligands, n", "about": "These values are gathered from the members' own records, and the series may have further members that aren't given here. A pair of members is compared in the methods that have both. The methods disagree on it if two put it in opposite orders, each by more than any stated margin, and it's otherwise too close to tell if one is within that margin. Signs are counted likewise. A percentage is null where the mean size is within the margin. Agreement between methods doesn't show that they're right.", "quantities": [{"quantity": "the threshold at 0 K of dissociative attachment, with the electron on what is lost, in eV", "methods_and_checks": ["A threshold is the least energy that an electron has to bring for the parts at rest, with no barrier or resonance calculated, and a negative one means that the step gives out energy. Single points in PySCF, in a triple-zeta basis with diffuse functions (quadruple zeta for CCSD(T)), on ωB97X-D3(BJ) structures, with a shared spin–orbit shift and, unless the value is vertical, zero-point energy. A member may never have been made. Each ion has the lowest form that any start reached. Other isomers weren't searched for, and may lie lower. Thresholds of attachment aren't checked against measurements."], "members": [{"member": "e⁻ + Zr(OEt) → Zr + OEt⁻", "note": "In the reference determinant of B2GP-PLYP-D3(BJ), Zr(OEt) is a mixture of spins (⟨S²⟩ is 0.95, against 0.75 for a pure doublet), which makes B2GP-PLYP-D3(BJ) less sure. One determinant may give only part of the spin–orbit lowering of the free Zr, so thresholds that produce it may be too high.", "ωB97M-V": 3.17, "PBE0-D3(BJ)": 3.24, "r²SCAN-D4": 3.18, "B2GP-PLYP-D3(BJ)": 3.23, "CCSD(T)": 3.3}, {"member": "e⁻ + Zr(OEt)2 → Zr(OEt) + OEt⁻", "note": "The methods disagree on the spin of Zr(OEt)2: the triplet is lower in r²SCAN-D4, by up to 0.03 eV. The relaxed Zr(OEt)2 is taken as the singlet in every method. In ωB97M-V, Zr(OEt)2 is a mixture of spins (⟨S²⟩ is 0.48, against 0.00 for a pure singlet), and no energy is corrected for that. Its own record has more doubts.", "ωB97M-V": 3.28, "PBE0-D3(BJ)": 3.4, "r²SCAN-D4": 3.35, "B2GP-PLYP-D3(BJ)": 3.35, "CCSD(T)": 3.28}, {"member": "e⁻ + Zr(OEt)3 → Zr(OEt)2 + OEt⁻", "note": "The methods disagree on the spin of Zr(OEt)2: the triplet is lower in r²SCAN-D4, by up to 0.03 eV. The relaxed Zr(OEt)2 is taken as the singlet in every method. In ωB97M-V, Zr(OEt)2 is a mixture of spins (⟨S²⟩ is 0.48, against 0.00 for a pure singlet), and no energy is corrected for that.", "ωB97M-V": 3.53, "PBE0-D3(BJ)": 3.56, "r²SCAN-D4": 3.53, "B2GP-PLYP-D3(BJ)": 3.68}, {"member": "e⁻ + Zr(OEt)4 → Zr(OEt)3 + OEt⁻", "ωB97M-V": 3.26, "PBE0-D3(BJ)": 3.18, "r²SCAN-D4": 3.09, "B2GP-PLYP-D3(BJ)": 3.32}], "agreement": {"margin": 0.05, "all methods": {"on_each_member's_sign": {"agree": 4, "disagree": 0}, "on_each_pair's_order": {"agree": 3, "disagree": 1, "too_close_to_tell": 2}}, "PBE0-D3(BJ) against ωB97M-V": {"on_each_member's_sign": {"agree": 4, "disagree": 0}, "on_each_pair's_order": {"agree": 4, "disagree": 1, "too_close_to_tell": 1}, "mean_difference": 0.035, "mean_absolute_difference_as_percent_of_the_mean_size": 2.3, "mean_absolute_difference_in_changes_between_members_as_percent_of_their_mean_size": 58.2}, "r²SCAN-D4 against ωB97M-V": {"on_each_member's_sign": {"agree": 4, "disagree": 0}, "on_each_pair's_order": {"agree": 4, "disagree": 1, "too_close_to_tell": 1}, "mean_difference": -0.0225, "mean_absolute_difference_as_percent_of_the_mean_size": 1.9, "mean_absolute_difference_in_changes_between_members_as_percent_of_their_mean_size": 66.4}, "B2GP-PLYP-D3(BJ) against ωB97M-V": {"on_each_member's_sign": {"agree": 4, "disagree": 0}, "on_each_pair's_order": {"agree": 5, "disagree": 0, "too_close_to_tell": 1}, "mean_difference": 0.085, "mean_absolute_difference_as_percent_of_the_mean_size": 2.6, "mean_absolute_difference_in_changes_between_members_as_percent_of_their_mean_size": 25.5}, "CCSD(T) against ωB97M-V": {"on_each_member's_sign": {"agree": 2, "disagree": 0}, "on_each_pair's_order": {"agree": 0, "disagree": 0, "too_close_to_tell": 1}, "mean_difference": 0.065, "mean_absolute_difference_as_percent_of_the_mean_size": 2.0, "mean_absolute_difference_in_changes_between_members_as_percent_of_their_mean_size": 118.2}}}, {"quantity": "the threshold at 0 K of dissociative ionisation, in eV", "methods_and_checks": ["A threshold is the least energy that an electron has to bring for the parts at rest, with no barrier or resonance calculated, and a negative one means that the step gives out energy. Single points in PySCF, in a triple-zeta basis with diffuse functions (quadruple zeta for CCSD(T)), on ωB97X-D3(BJ) structures, with a shared spin–orbit shift and, unless the value is vertical, zero-point energy. A member may never have been made. Each ion has the lowest form that any start reached. Other isomers weren't searched for, and may lie lower. The check that follows covers only the members that are marked as within it. On 16 measured thresholds of dissociative ionisation (of halomethanes, three hydrides and three carbonyls), ωB97M-V is off by a mean of 0.25 eV (2.1%), which passes the limit of 3% that was set beforehand, as do its trends."], "members": [{"member": "e⁻ + Zr(OEt) → Zr⁺ + OEt + 2 e⁻", "note": "In the reference determinant of B2GP-PLYP-D3(BJ), Zr(OEt) is a mixture of spins (⟨S²⟩ is 0.95, against 0.75 for a pure doublet), which makes B2GP-PLYP-D3(BJ) less sure. One determinant may give only part of the spin–orbit lowering of the free Zr⁺, so thresholds that produce it may be too high. Its own record has more doubts.", "ωB97M-V": 11.27, "PBE0-D3(BJ)": 11.02, "r²SCAN-D4": 11.04, "B2GP-PLYP-D3(BJ)": 11.35, "CCSD(T)": 11.58}, {"member": "e⁻ + Zr(OEt)2 → Zr(OEt)⁺ + OEt + 2 e⁻", "note": "The methods disagree on the spin of Zr(OEt)2: the triplet is lower in r²SCAN-D4, by up to 0.03 eV. The relaxed Zr(OEt)2 is taken as the singlet in every method. In ωB97M-V, Zr(OEt)2 is a mixture of spins (⟨S²⟩ is 0.48, against 0.00 for a pure singlet), and no energy is corrected for that. Its own record has more doubts.", "ωB97M-V": 10.77, "PBE0-D3(BJ)": 10.55, "r²SCAN-D4": 10.52, "B2GP-PLYP-D3(BJ)": 10.78, "CCSD(T)": 11.0}, {"member": "e⁻ + Zr(OEt)3 → Zr(OEt)2⁺ + OEt + 2 e⁻", "note": "OEt keeps 1 imaginary mode, of up to 64i cm⁻¹, which pushing the atoms that way didn't remove.", "ωB97M-V": 10.75, "PBE0-D3(BJ)": 10.58, "r²SCAN-D4": 10.56, "B2GP-PLYP-D3(BJ)": 10.83}, {"member": "e⁻ + Zr(OEt)4 → Zr(OEt)3⁺ + OEt + 2 e⁻", "note": "OEt keeps 1 imaginary mode, of up to 64i cm⁻¹, which pushing the atoms that way didn't remove.", "ωB97M-V": 10.55, "PBE0-D3(BJ)": 10.35, "r²SCAN-D4": 10.3, "B2GP-PLYP-D3(BJ)": 10.6}], "agreement": {"margin": 0.05, "all methods": {"on_each_member's_sign": {"agree": 4, "disagree": 0}, "on_each_pair's_order": {"agree": 5, "disagree": 0, "too_close_to_tell": 1}}, "PBE0-D3(BJ) against ωB97M-V": {"on_each_member's_sign": {"agree": 4, "disagree": 0}, "on_each_pair's_order": {"agree": 5, "disagree": 0, "too_close_to_tell": 1}, "mean_difference": -0.21, "mean_absolute_difference_as_percent_of_the_mean_size": 1.9, "mean_absolute_difference_in_changes_between_members_as_percent_of_their_mean_size": 11.9}, "r²SCAN-D4 against ωB97M-V": {"on_each_member's_sign": {"agree": 4, "disagree": 0}, "on_each_pair's_order": {"agree": 5, "disagree": 0, "too_close_to_tell": 1}, "mean_difference": -0.23, "mean_absolute_difference_as_percent_of_the_mean_size": 2.1, "mean_absolute_difference_in_changes_between_members_as_percent_of_their_mean_size": 9.2}, "B2GP-PLYP-D3(BJ) against ωB97M-V": {"on_each_member's_sign": {"agree": 4, "disagree": 0}, "on_each_pair's_order": {"agree": 5, "disagree": 0, "too_close_to_tell": 1}, "mean_difference": 0.055, "mean_absolute_difference_as_percent_of_the_mean_size": 0.5, "mean_absolute_difference_in_changes_between_members_as_percent_of_their_mean_size": 11.0}, "CCSD(T) against ωB97M-V": {"on_each_member's_sign": {"agree": 2, "disagree": 0}, "on_each_pair's_order": {"agree": 1, "disagree": 0}, "mean_difference": 0.27, "mean_absolute_difference_as_percent_of_the_mean_size": 2.5, "mean_absolute_difference_in_changes_between_members_as_percent_of_their_mean_size": 16.0}}}, {"quantity": "the threshold at 0 K of dissociative attachment, with the electron on what remains, in eV", "methods_and_checks": ["A threshold is the least energy that an electron has to bring for the parts at rest, with no barrier or resonance calculated, and a negative one means that the step gives out energy. Single points in PySCF, in a triple-zeta basis with diffuse functions (quadruple zeta for CCSD(T)), on ωB97X-D3(BJ) structures, with a shared spin–orbit shift and, unless the value is vertical, zero-point energy. A member may never have been made. Each ion has the lowest form that any start reached. Other isomers weren't searched for, and may lie lower. Thresholds of attachment aren't checked against measurements."], "members": [{"member": "e⁻ + Zr(OEt) → Zr⁻ + OEt", "note": "In the reference determinant of B2GP-PLYP-D3(BJ), Zr(OEt) is a mixture of spins (⟨S²⟩ is 0.95, against 0.75 for a pure doublet), which makes B2GP-PLYP-D3(BJ) less sure. One determinant may give only part of the spin–orbit lowering of the free Zr⁻, so thresholds that produce it may be too high. Its own record has more doubts.", "ωB97M-V": 4.42, "PBE0-D3(BJ)": 4.09, "r²SCAN-D4": 4.01, "B2GP-PLYP-D3(BJ)": 4.64, "CCSD(T)": 4.64}, {"member": "e⁻ + Zr(OEt)2 → Zr(OEt)⁻ + OEt", "note": "The methods disagree on the spin of Zr(OEt)2: the triplet is lower in r²SCAN-D4, by up to 0.03 eV. The relaxed Zr(OEt)2 is taken as the singlet in every method. In ωB97M-V, Zr(OEt)2 is a mixture of spins (⟨S²⟩ is 0.48, against 0.00 for a pure singlet), and no energy is corrected for that. Its own record has more doubts.", "ωB97M-V": 4.49, "PBE0-D3(BJ)": 4.33, "r²SCAN-D4": 4.34, "B2GP-PLYP-D3(BJ)": 4.74, "CCSD(T)": 4.61}, {"member": "e⁻ + Zr(OEt)3 → Zr(OEt)2⁻ + OEt", "note": "OEt keeps 1 imaginary mode, of up to 64i cm⁻¹, which pushing the atoms that way didn't remove.", "ωB97M-V": 4.45, "PBE0-D3(BJ)": 4.47, "r²SCAN-D4": 4.49, "B2GP-PLYP-D3(BJ)": 4.64}, {"member": "e⁻ + Zr(OEt)4 → Zr(OEt)3⁻ + OEt", "note": "OEt keeps 1 imaginary mode, of up to 64i cm⁻¹, which pushing the atoms that way didn't remove.", "ωB97M-V": 4.55, "PBE0-D3(BJ)": 4.43, "r²SCAN-D4": 4.4, "B2GP-PLYP-D3(BJ)": 4.63}], "agreement": {"margin": 0.05, "all methods": {"on_each_member's_sign": {"agree": 4, "disagree": 0}, "on_each_pair's_order": {"agree": 0, "disagree": 3, "too_close_to_tell": 3}}, "PBE0-D3(BJ) against ωB97M-V": {"on_each_member's_sign": {"agree": 4, "disagree": 0}, "on_each_pair's_order": {"agree": 3, "disagree": 0, "too_close_to_tell": 3}, "mean_difference": -0.148, "mean_absolute_difference_as_percent_of_the_mean_size": 3.5, "mean_absolute_difference_in_changes_between_members_as_percent_of_their_mean_size": 253.5}, "r²SCAN-D4 against ωB97M-V": {"on_each_member's_sign": {"agree": 4, "disagree": 0}, "on_each_pair's_order": {"agree": 3, "disagree": 1, "too_close_to_tell": 2}, "mean_difference": -0.167, "mean_absolute_difference_as_percent_of_the_mean_size": 4.2, "mean_absolute_difference_in_changes_between_members_as_percent_of_their_mean_size": 314.0}, "B2GP-PLYP-D3(BJ) against ωB97M-V": {"on_each_member's_sign": {"agree": 4, "disagree": 0}, "on_each_pair's_order": {"agree": 1, "disagree": 1, "too_close_to_tell": 4}, "mean_difference": 0.185, "mean_absolute_difference_as_percent_of_the_mean_size": 4.1, "mean_absolute_difference_in_changes_between_members_as_percent_of_their_mean_size": 125.6}, "CCSD(T) against ωB97M-V": {"on_each_member's_sign": {"agree": 2, "disagree": 0}, "on_each_pair's_order": {"agree": 0, "disagree": 0, "too_close_to_tell": 1}, "mean_difference": 0.17, "mean_absolute_difference_as_percent_of_the_mean_size": 3.8, "mean_absolute_difference_in_changes_between_members_as_percent_of_their_mean_size": 142.9}}}]}